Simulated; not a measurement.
{"title": "Dissociative adsorption, on bare Al(111): N₂H₄ dissociates at a bond to H", "sort": "dissociative adsorption", "process": "Steps of this sort occur in chemical vapour and atomic layer deposition. These molecules and this surface are one of many combinations that were calculated for comparison, and need not be a working process.", "equation": "N₂H₄ → NHNH₂* + H*", "notation": "A star marks what is bound to the surface.", "surface": "bare Al(111)", "molecules": ["N₂H₄, hydrazine"], "series": [{"series": "on several surfaces: N₂H₄ dissociates at a bond to H", "what_changes": "the surface", "here": "bare Al(111)"}, {"series": "on bare Al(111): HY dissociates at a bond to H", "what_changes": "the molecule HY", "here": "N₂H₄"}], "method": {"slab": "The slab was cut from the bulk crystal, with 4 atomic layers. The lowest 2 are held at the bulk's places. The cell has r²SCAN+rVV10's own lattice constants. For this record DFT relaxed all but the 32 held atoms of the slab's 64 (Al₆₄), in a periodic cell of 11.28 by 11.28 Å at 120° (1.10 nm²) that is 22.5 Å high.", "dft": "Plane-wave PAW DFT in our DFT code, with a cutoff of 510 eV (around which the plane waves fade out), a 3×3 mesh of k-points centred on Γ, Gaussian smearing of 0.2 eV and a dipole correction. Each gas is one molecule in a box, at the same cutoff. Structures were converged on r²SCAN+rVV10's own forces, to 0.03 eV/Å unless a doubt says otherwise, by our optimiser, in which a learned potential only chooses the next point. Each energy is then a single point with a search for lower electronic states, magnetic ones included. The values in rev-vdW-DF2 and RPBE are such single points on r²SCAN+rVV10's structures, and not those methods' own minima or saddles. RPBE has no dispersion term, so can put a state that dispersion binds, as it does a large adsorbed molecule, far too high.", "search": "Paths were searched with the potential PET-MAD (PET-MAD-S 1.6, learned from r²SCAN without spin), with D3(BJ) added. From 2 choices of reacting atoms it relaxed 213 poses with the bonds half made, tried to climb from 25 of them to saddles, and drove the bonds from 20 other starts, and found 45 paths, repeats included. The choices were of these sorts: over one Al atom; with the molecule's H brought to an Al atom bonded to nine Al, and its N to an Al atom bonded to nine Al. A second learned potential made 148 further searches for saddles and relaxed 200 poses of the adsorbed gas. The path that is given began as the second potential's proposal. 7 of the lowest paths were then tried in DFT. The record gives one that runs downhill from the gas if there is one, and otherwise the lowest, preferring those without side reactions. Each saddle has a negative curvature in DFT, and was followed down on both sides. A lower path, or another reaction altogether, may exist. Any barrier between the gas and the path's start wasn't searched for in DFT.", "zero_point_terms": "They are harmonic, from the vibrations of 8 atoms at and around the reacting bonds, with all the others held. Each is for r²SCAN+rVV10's own states, and needn't suit a method whose value is between others.", "warnings": "The optimiser's points go through the program's interface for dynamics, which can warn of a trajectory's energy whenever the search jumps to an unrelated structure. A real change of electronic state at a given structure shows against its single point, and is then listed as a doubt."}, "known_errors": ["This sort of step missed our check against measurements. Against 10 barriers from the gas to the dissociation of H₂, CH₄ and NH₃ on elemental metals, derived from experiments, r²SCAN+rVV10 was off by 0.34 eV on average (55% of their mean size), and too low in 9. Of 24 differences over 0.3 eV between those cases, r²SCAN+rVV10 had the right sign in 24, and was off by 0.26 eV (35%) on average. Most of the references are for a rigid face, where ours relaxes. That of H₂ on Ru is on the way in from the gas, where ours is a later saddle. No precursor was checked.", "In 97 random steps of this kind, searched with one potential, a second search with twice the tries found a path more than 0.1 eV lower, or one with no barrier, in 16, where barriers averaged 0.9 eV. Three slower ones hadn't ended, and neither search can find a mechanism that wasn't among its routes.", "On our structures, mostly of non-metals, VASP's single points repeated 133 of r²SCAN+rVV10's barriers to 0.008 eV on average (1% of their mean size), and 159 reaction energies to 0.012 eV (1%). A finer k-mesh moved such values by under 0.01 eV on average (under 1%), and by 0.17 eV at most.", "Energies are electronic ones, extrapolated to no smearing, with no zero-point, thermal or entropy terms and no spin–orbit coupling. They hold for this slab and coverage, and the slab's size wasn't varied for this case."], "reacting_bonds": {"site_and_mechanism": "with the molecule's H brought to an Al atom bonded to nine Al, and its N to an Al atom bonded to nine Al (as the search began, since a pair that it drew together doesn't meet on the path)", "bonds_to_break": ["H67–N65"], "pairs_that_the_search_drew_together": ["H67–Al51", "N65–Al52"]}, "outcome": "One saddle was found on the path.", "values": [{"quantity": "barrier", "definition": "The energy of the saddle less that of the adsorbed complex. The path itself starts 0.18 eV above the latter, and no barrier between those two was calculated.", "eV": {"r²SCAN+rVV10": 1.01, "rev-vdW-DF2": 0.9, "RPBE": 1.16}, "agreement": "The slab's 2 methods with dispersion span 0.11 eV, or 11% of r²SCAN+rVV10's value.", "zero_point_term_to_add_eV": {"r²SCAN+rVV10": -0.24}}, {"quantity": "saddle's energy from the gas", "definition": "The energy of the saddle less that of the reactants apart. It's negative where the saddle lies below the gas's level.", "eV": {"r²SCAN+rVV10": 0.08, "rev-vdW-DF2": 0.05, "RPBE": 0.79}, "agreement": "The slab's 2 methods with dispersion agree on the sign, and span 0.03 eV. RPBE, without dispersion, has the same sign as r²SCAN+rVV10.", "zero_point_term_to_add_eV": {"r²SCAN+rVV10": -0.17}}, {"quantity": "reverse barrier", "definition": "The energy of the saddle less that of the path's end.", "eV": {"r²SCAN+rVV10": 1.33, "rev-vdW-DF2": 1.23, "RPBE": 1.11}, "agreement": "The slab's 2 methods with dispersion span 0.10 eV, or 8% of r²SCAN+rVV10's value.", "zero_point_term_to_add_eV": {"r²SCAN+rVV10": -0.09}}, {"quantity": "adsorption energy", "definition": "The energy of the adsorbed complex less that of the reactants apart. It's negative where the gas binds, before it reacts. Only places near the reacting sites were searched.", "eV": {"r²SCAN+rVV10": -0.92, "rev-vdW-DF2": -0.85, "RPBE": -0.37}, "agreement": "The slab's 2 methods with dispersion agree on the sign, and span 0.07 eV, or 8% of r²SCAN+rVV10's value. RPBE, without dispersion, has the same sign as r²SCAN+rVV10.", "zero_point_term_to_add_eV": {"r²SCAN+rVV10": 0.07}}, {"quantity": "reaction energy", "definition": "The energy of the path's end less that of the reactants apart. It's negative where the step releases energy. The product is the minimum in which this path ends, and may not be the lowest.", "eV": {"r²SCAN+rVV10": -1.24, "rev-vdW-DF2": -1.18, "RPBE": -0.32}, "agreement": "The slab's 2 methods with dispersion agree on the sign, and span 0.06 eV, or 5% of r²SCAN+rVV10's value. RPBE, without dispersion, has the same sign as r²SCAN+rVV10.", "zero_point_term_to_add_eV": {"r²SCAN+rVV10": -0.08}}], "rate_constants": {"about": "log₁₀ of rates in s⁻¹ over one saddle at one site, by harmonic transition-state theory. Each takes its method's energies, and r²SCAN+rVV10's quantum vibrations of the atoms that the zero-point terms cover, with those under 50 cm⁻¹ raised to that. The spread is that of the methods with dispersion. It isn't the whole error, since tunnelling, other paths, anharmonic motion and the other atoms' entropy are left out. None is given where a barrier is too low for the theory, or from a molecule that the method binds by under 3kT. They haven't been checked against measurements, and aren't rates of growth or etching.", "tables": [{"of": "From the gas over the saddle. It's for a free site and an ideal gas at 1 Torr, and holds while adsorbed molecules mostly desorb again. None is given where they would mostly fill the site.", "rates": [{"celsius": 100, "log10_per_second": {"r²SCAN+rVV10": null, "rev-vdW-DF2": 2.6, "RPBE": -7.4}}, {"celsius": 200, "log10_per_second": {"r²SCAN+rVV10": 1.9, "rev-vdW-DF2": 2.3, "RPBE": -5.6}, "spread_in_decades": 0.4}, {"celsius": 300, "log10_per_second": {"r²SCAN+rVV10": 1.9, "rev-vdW-DF2": 2.1, "RPBE": -4.4}, "spread_in_decades": 0.2}, {"celsius": 400, "log10_per_second": {"r²SCAN+rVV10": 1.8, "rev-vdW-DF2": 2.1, "RPBE": -3.5}, "spread_in_decades": 0.3}]}, {"of": "From the adsorbed complex over the saddle. The molecule can desorb instead, so this doesn't rank gases by how readily they react.", "rates": [{"celsius": 100, "log10_per_second": {"r²SCAN+rVV10": 1.4, "rev-vdW-DF2": 2.8, "RPBE": -0.8}, "spread_in_decades": 1.4}, {"celsius": 200, "log10_per_second": {"r²SCAN+rVV10": 3.6, "rev-vdW-DF2": 4.7, "RPBE": 1.9}, "spread_in_decades": 1.1}, {"celsius": 300, "log10_per_second": {"r²SCAN+rVV10": 5.1, "rev-vdW-DF2": 6.0, "RPBE": 3.7}, "spread_in_decades": 0.9}, {"celsius": 400, "log10_per_second": {"r²SCAN+rVV10": 6.1, "rev-vdW-DF2": 6.9, "RPBE": 4.9}, "spread_in_decades": 0.8}]}, {"of": "Backwards from the path's end over the saddle.", "rates": [{"celsius": 100, "log10_per_second": {"r²SCAN+rVV10": -3.4, "rev-vdW-DF2": -2.0, "RPBE": -0.5}, "spread_in_decades": 1.4}, {"celsius": 200, "log10_per_second": {"r²SCAN+rVV10": 0.3, "rev-vdW-DF2": 1.3, "RPBE": 2.5}, "spread_in_decades": 1.0}, {"celsius": 300, "log10_per_second": {"r²SCAN+rVV10": 2.7, "rev-vdW-DF2": 3.6, "RPBE": 4.5}, "spread_in_decades": 0.9}, {"celsius": 400, "log10_per_second": {"r²SCAN+rVV10": 4.4, "rev-vdW-DF2": 5.1, "RPBE": 6.0}, "spread_in_decades": 0.7}]}]}, "notes": ["A separate search over sites and conformers found no product of this equation alone that lies more than 0.05 eV below this path's."], "states": {"about": "All of these are r²SCAN+rVV10's, unless a key names another method. An atom's number is its place in the cell, and a bonded neighbour is any atom within about 1.3 times the sum of the covalent radii, which at a saddle can be a mere contact. Energies count from the surface before the step, with any arriving gas far away. An imaginary wavenumber is from DFT's curvature along a direction that the optimiser's model gave, so its size is a lower limit. Stiff vibrations are the harmonic ones above 1300 cm⁻¹, of the atoms around the reacting bonds alone. Bader's charges are left out where their basins were doubtful, and on a slab with covalent bonds between like atoms, where their signs can mislead. Löwdin's are on another scale, and are too positive by the electrons that their orbitals miss, as their mean shows. Where a molecule has no bound empty level, its LUMO is a state of its box. The dipole is the whole cell's, and is positive where its positive end is on top.", "in_order": [{"state": "the surface before the step", "is": "a minimum", "bonded_neighbours_Å": {"Al51": "9 Al at 2.82 to 2.83", "Al52": "9 Al at 2.82 to 2.83"}, "loewdin_charges_e": {"Al51": 0.05, "Al52": 0.05, "mean of all atoms": 0.05}, "work_function_eV": 4.14, "dipole_e_Å": 0.0}, {"state": "the arriving gas", "is": "a molecule of N₂H₄", "lengths_Å": {"H67–N65": 1.02}, "stiff_vibrations_per_cm": [1305, 1338, 1673, 1686, 3441, 3453, 3547, 3556], "bonded_neighbours_Å": {"N65": "H68 1.01, H67 1.02, N66 1.43", "H67": "N65 1.02"}, "bader_charges_e": {"N65": -0.69, "H67": 0.33}, "loewdin_charges_e": {"N65": -0.51, "H67": 0.3, "mean of all atoms": 0.04}, "homo_lumo_gap_eV": {"r²SCAN+rVV10": 5.77}}, {"state": "the adsorbed complex", "is": "a minimum off the path, the lowest that was found with the gas whole, which may lie at another site", "energy_eV": -0.92, "lengths_Å": {"H67–N65": 1.02, "N65–Al51": 2.1, "H67–Al51": 2.61}, "stiff_vibrations_per_cm": [1474, 1601, 1659, 3376, 3400, 3445, 3472], "bonded_neighbours_Å": {"Al51": "N65 2.10, 9 Al at 2.83 to 3.00", "N65": "H67 1.02, H68 1.02, N66 1.46, Al51 2.10", "H67": "N65 1.02"}, "loewdin_charges_e": {"Al51": 0.2, "N65": -0.39, "H67": 0.35, "mean of all atoms": 0.05}, "work_function_eV": 3.73, "dipole_e_Å": 0.26, "other_bonds_since_the_reactants": "Al51–N65 formed"}, {"state": "the path's start", "is": "a minimum", "energy_eV": -0.75, "lengths_Å": {"H67–N65": 1.02, "H67–Al51": 3.37, "N65–Al52": 2.26}, "other_bonds_since_the_reactants": "Al51–N66 formed"}, {"state": "the saddle", "is": "a saddle", "energy_eV": 0.08, "lengths_Å": {"H67–N65": 1.49, "H67–Al51": 2.97, "N65–Al52": 1.97}, "imaginary_wavenumber_per_cm": 1213, "stiff_vibrations_per_cm": [1348, 1594, 3348, 3449, 3451], "bonded_neighbours_Å": {"Al51": "N66 2.13, 9 Al at 2.79 to 2.96", "Al52": "N65 1.97, 9 Al at 2.72 to 3.10", "N65": "H68 1.02, N66 1.44, Al52 1.97", "H67": "Al63 1.84"}, "loewdin_charges_e": {"Al51": 0.2, "Al52": 0.27, "N65": -0.5, "H67": 0.1, "mean of all atoms": 0.05}, "work_function_eV": 3.26, "dipole_e_Å": 0.55, "other_bonds_since_the_reactants": "Al51–N66 and Al63–H67 formed"}, {"state": "the path's end", "is": "a minimum", "energy_eV": -1.24, "lengths_Å": {"H67–N65": 3.34, "H67–Al51": 3.29, "N65–Al52": 2.03}, "stiff_vibrations_per_cm": [1336, 1547, 1595, 3209, 3407, 3447], "bonded_neighbours_Å": {"Al51": "N66 2.05, 9 Al at 2.68 to 3.15", "Al52": "N65 2.03, 9 Al at 2.73 to 3.15", "N65": "H68 1.02, N66 1.46, Al52 2.03, Al56 2.04", "H67": "Al63 1.65"}, "loewdin_charges_e": {"Al51": 0.19, "Al52": 0.25, "N65": -0.54, "H67": -0.19, "mean of all atoms": 0.05}, "work_function_eV": 3.47, "dipole_e_Å": 0.41, "other_bonds_since_the_reactants": "Al51–N66, Al56–N65 and Al63–H67 formed"}]}, "structures": {"about": "Positions in Å of the reacting groups and the atoms that hold them, with the vacuum along +z. The slab is periodic in its plane, so two bonded atoms may be printed a cell apart. The minima and saddles are r²SCAN+rVV10's.", "the path's start": "Al51 2.80 1.61 13.00; Al52 1.43 4.09 13.00; Al56 4.27 4.10 12.81; Al63 -0.05 1.59 12.83; N65 1.65 3.38 15.13; N66 2.61 2.29 15.12; H67 0.73 2.96 15.28; H68 1.84 4.03 15.89; H69 2.43 1.62 15.86; H70 3.54 2.71 15.26", "the saddle": "Al51 2.84 1.61 13.01; Al52 1.49 4.18 13.06; Al56 4.29 4.11 12.80; Al63 -0.12 1.54 12.94; N65 1.55 3.40 14.86; N66 2.46 2.29 14.99; H67 0.38 2.63 14.33; H68 1.38 3.85 15.76; H69 2.05 1.56 15.58; H70 3.34 2.60 15.40", "the path's end": "Al51 2.86 1.39 12.90; Al52 1.37 4.17 12.92; Al56 4.27 4.13 12.95; Al63 -0.04 1.63 13.14; N65 2.80 3.73 14.30; N66 2.78 2.34 14.72; H67 0.17 1.72 14.77; H68 2.79 4.34 15.12; H69 1.87 2.12 15.17; H70 3.56 2.13 15.34"}, "run_times": ["search for the step's paths with the learned potential PET-MAD and D3(BJ) (70 atoms): 1,720 s on 16 vCPUs (AMD EPYC).", "first guesses at the step's saddles with the learned potential PET-MAD and D3(BJ) (70 atoms): 223 s on 16 vCPUs (AMD EPYC).", "searches for saddles and their ends with a learned potential, and not DFT, 3 runs (70 atoms): 16 to 103 s each on one shared H100.", "turning groups about their bonds, with no energies: 4 s on 4 vCPUs (Intel Xeon).", "relaxations with a learned potential, and not DFT, 2 runs (70 atoms): 7 to 38 s each on one shared H100.", "checks of the proposed structures with the learned potential PET-MAD and D3(BJ), 2 runs (70 atoms): 16 to 78 s each on 8 vCPUs (Intel Xeon).", "r²SCAN+rVV10 relaxation in our DFT code, with the learned potential PET-MAD choosing the steps, 8 runs (64 to 70 atoms): 23 to 135 s each on 16 vCPUs (AMD EPYC, Intel Xeon).", "r²SCAN+rVV10 single point in our DFT code, with a search for lower electronic states, 11 runs (64 to 70 atoms): 84 to 313 s each on 16 vCPUs (AMD EPYC, Intel Xeon, Intel Xeon 6975P-C).", "r²SCAN+rVV10 relaxation of a molecule in our DFT code, with the learned potential PET-MAD choosing the steps (6 atoms): 12 s on 8 vCPUs (AMD EPYC).", "r²SCAN+rVV10 single point of a molecule in our DFT code, with a search for lower electronic states (6 atoms): 12 s on 8 vCPUs (AMD EPYC).", "r²SCAN+rVV10 search for saddles and their ends in our DFT code, with the learned potential PET-MAD choosing the steps (70 atoms): 893 s on 16 vCPUs (AMD EPYC).", "search for the lowest product with the learned potential PET-MAD and D3(BJ) (70 atoms): 258 s on 16 vCPUs (AMD EPYC).", "rev-vdW-DF2 single point of a molecule in our DFT code, with a search for lower electronic states (6 atoms): 9 s on 8 vCPUs (AMD EPYC).", "RPBE single point of a molecule in our DFT code, with a search for lower electronic states (6 atoms): 5 s on 8 vCPUs (AMD EPYC).", "rev-vdW-DF2 single point in our DFT code, with a search for lower electronic states (64 atoms): 49 s on 16 vCPUs (AMD EPYC).", "RPBE single point in our DFT code, with a search for lower electronic states (64 atoms): 39 s on 16 vCPUs (AMD EPYC).", "rev-vdW-DF2 single points on 3 structures in our DFT code, with a search for lower electronic states (70 atoms): 357 s on 16 vCPUs (Intel Xeon).", "RPBE single points on 3 structures in our DFT code, with a search for lower electronic states (70 atoms): 433 s on 16 vCPUs (Intel Xeon).", "r²SCAN+rVV10 force constants by finite differences in our DFT code, 4 runs (64 to 70 atoms): 292 to 1,097 s each on 16 vCPUs (Intel Xeon).", "r²SCAN+rVV10 force constants by finite differences in our DFT code (6 atoms): 61 s on 8 vCPUs (AMD EPYC)."]}